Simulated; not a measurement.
{"formula": "SrHf(AsO4)2", "space_group": "C2/m", "property": "surface energy and band edges", "of": {"face": "(1 1 -2)", "termination": "O, with O at 0.70 Å and O at 1.13 Å beneath it as cut"}, "method": {"name": "r²SCAN on a slab, with HSE06 for the band edges that are marked so", "program": "dft", "known_error": "In our tests on ten faces, ionisation energies were on average 0.4 eV off in HSE06 and 0.8 in r²SCAN, and up to 1.1 and 1.7 too low (MgO), and seven faces' affinities 0.3 and 0.4 eV off on average, and up to 0.9 and 1.2; the surface energy is untested."}, "notes": ["The band edges are the crystal's own, and leave out the face's states in the gap.", "The cut isn't flat, but goes round some atoms.", "The cut breaks 6.7 Sr–O (2.56 to 2.64 Å) and 3.3 Hf–O (2.09 Å) bonds per nm², for the two new faces together.", "The slab is bare and stoichiometric. A learned potential (PET-OMat) chose its cut and starting positions, from which r²SCAN relaxed it, with its middle held. A reconstruction may have been missed.", "The values leave out spin–orbit coupling.", "The remaining notes are on the crystal's structure and ground state.", "The gap in r²SCAN is typically 20 to 30% too narrow, by our tests."], "values": {"surface_energy_J_per_m2": 0.66, "ionisation_energy_eV": 7.93, "electron_affinity_eV": 3.3, "ionisation_energy_hse06_eV": 8.79, "electron_affinity_hse06_eV": 2.92, "gap_at_face_eV": 4.14, "filled_surface_states_above_valence_top_eV": 0.49, "tensile_surface_stress_averaged_over_directions_N_per_m": 0.8, "outer_atoms_move_out_from_slab_middle_A": {"O": -0.23}}, "structure": {"cell": {"a": 8.433, "b": 5.583, "c": 7.578, "beta": 92.24}, "sites": [["Sr", "2a", 0, 0, 0], ["Hf", "2c", 0, 0, 0.5], ["As", "4i", 0.3667, 0, 0.7268], ["O", "4i", 0.2374, 0, 0.5525], ["O", "4i", 0.2939, 0, 0.9258], ["O", "8j", 0.0193, 0.2503, 0.296]], "relaxed_in": "r²SCAN", "starting_structure": "a calculated one, made by putting other elements into a structure from the Materials Project or the Crystallography Open Database and relaxing it with the learned potential PET-OMat", "slab": {"atoms": 72, "thickness_A": 17.8, "surface_cell": {"a": 5.06, "b": 11.95, "gamma": 96.5}}}, "ground_state": {"method": "r²SCAN", "program": "dft", "energy_above_hull_meV_per_atom": 7, "magnetic_order": "none"}, "run_times": {"this_property": ["The learned potential PET-OMat, first guess at the structure, which DFT may not use (12 atoms): 16 s on 4 vCPUs (AMD EPYC).", "The learned potential PET-OMat, screening and relaxations of candidate slabs, 3 runs (at most 128 atoms): from 2.7 min (1 face) to 16 min (13 faces) on 16 vCPUs, summing to 22 min.", "r²SCAN relaxation in a fixed cell, 5 runs (cell with vacuum): from 26 s (48 atoms, 6 k-points, 8 steps) to 66 s (72 atoms, 8 k-points, 6 steps) on 16 vCPUs (AMD EPYC), summing to 3.6 min.", "r²SCAN relaxation in a fixed cell (48 atoms, 8 k-points, cell with vacuum, 6 steps): 2.6 min on 4 vCPUs (Intel Xeon Platinum 8375C).", "r²SCAN single point, 5 runs: from 12 s (12 atoms, 72 k-points) to 72 s (48 atoms, 12 k-points, cell with vacuum) on 4 vCPUs, summing to 3.1 min.", "r²SCAN single point, 7 runs (cell with vacuum): from 15 s (48 atoms, 6 k-points) to 38 s (72 atoms, 8 k-points) on 16 vCPUs (AMD EPYC), summing to 2.9 min.", "r²SCAN single point with band energies, 3 runs (72 atoms, cell with vacuum): from 71 s (12 k-points, bands at 22 k-points) to 86 s (8 k-points, bands at 18 k-points) on 16 vCPUs (AMD EPYC), summing to 4.0 min.", "r²SCAN single point with band energies, 2 runs (12 atoms, bands at 1 k-point): 9 s (36 k-points) and 10 s (48 k-points) on 4 vCPUs (AMD EPYC).", "HSE06 single point with band energies (12 atoms, 36 k-points, bands at 2 k-points): 12 s on 16 vCPUs (AMD EPYC).", "HSE06 single point, 3 runs (48 atoms, 6 k-points, cell with vacuum): 64 s to 2.1 min each on 16 vCPUs (AMD EPYC), summing to 4.9 min.", "Together these used 10 vCPU-hours.", "These runs were for 3 cuts of its faces together."]}}